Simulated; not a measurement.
{"series": "As on Ga's site in different crystals", "what_changes": "the host, in order of its band gap", "about": "These values are gathered from the members' own records, and the series may have further members that aren't given here. A pair of members is compared in the methods that have both. The methods disagree on it if two put it in opposite orders, each by more than any stated margin, and it's otherwise too close to tell if one is within that margin. Signs are counted likewise. A percentage is null where the mean size is within the margin. Agreement between methods doesn't show that they're right.", "quantities": [{"quantity": "the donor level, at which it stops being positive, in eV below the conduction-band bottom", "methods_and_checks": ["Each member is one guest atom in a supercell at one k-point, corrected for the cell's size, and usually by a larger cell in r²SCAN, which in narrow gaps has four. With VASP its structures were searched for in PBEsol and relaxed in r²SCAN, with rVV10 where that is named. The hybrids HSE06 and DD-RSH-CAM, in our DFT code, start mainly from those and from each other's, and r²SCAN's levels are set against HSE06's band edges, so the three aren't independent. Spin–orbit coupling is left out. Where an element has several sites, members may be on different ones. A value that isn't settled is left out, and the members' own records have further doubts. On 104 measured levels r²SCAN was 14% of the gap off on average, which passed our mark. It missed on 3d metals on a site and in Ge. On 105 measured levels HSE06 was 13% of the gap off on average, which passed our mark. It missed on 3d metals on a site, on interstitials and in Ge. On 98 measured levels DD-RSH-CAM was 16% of the gap off on average, which passed our mark. It missed on 3d metals on a site, on interstitials, in Ge, on single acceptors, on interstitial hydrogen and on 3d metals. The tests of the method as it's run here weren't blind: the calculation, and our rules for which values count, were refined after results on those cases had been seen, though nothing was fitted to them. In earlier blind tests against measurement, all three passed our mark on hydrogen and missed it on single donors, and r²SCAN passed it on 3d metals and missed it on single acceptors. A level in the gap is never negative, so the tally of signs says nothing here."], "members": [{"member": "GaSb (F-43m)", "r²SCAN+rVV10": 0.44, "HSE06": 0.44, "DD-RSH-CAM": 0.6}, {"member": "GaAlSb2 (P-4m2)", "r²SCAN+rVV10": 0.58, "HSE06": 0.58, "DD-RSH-CAM": 0.64}, {"member": "GaP (F-43m)", "r²SCAN": 1.17, "HSE06": 1.13, "DD-RSH-CAM": 1.1}, {"member": "Ga3AlP4 (P-43m)", "r²SCAN": 1.09, "HSE06": 1.03, "DD-RSH-CAM": 1.01}, {"member": "GaAl3P4 (P-43m)", "r²SCAN": 1.01, "HSE06": 0.97, "DD-RSH-CAM": 0.98}, {"member": "Ga2O3 (C2/m)", "note": "It is (+2/0) in each method.", "r²SCAN": 1.33, "HSE06": 1.3, "DD-RSH-CAM": 1.67}, {"member": "Ga2O3 (R-3c)", "note": "It is (+2/0) in each method.", "r²SCAN": 1.2, "HSE06": 1.14, "DD-RSH-CAM": 1.34}, {"member": "GaAl7N8 (Cm)", "note": "It is (+2/0) in each method.", "r²SCAN": 1.98, "HSE06": 1.99, "DD-RSH-CAM": 2.09}], "agreement": {"margin": 0.05, "all methods": {"on_each_member's_sign": {"agree": 8, "disagree": 0}, "on_each_pair's_order": {"agree": 25, "disagree": 0, "too_close_to_tell": 3}}, "DD-RSH-CAM against HSE06": {"on_each_member's_sign": {"agree": 8, "disagree": 0}, "on_each_pair's_order": {"agree": 25, "disagree": 0, "too_close_to_tell": 3}, "mean_difference": 0.106, "mean_absolute_difference_as_percent_of_the_mean_size": 11.1, "mean_absolute_difference_in_changes_between_members_as_percent_of_their_mean_size": 29.2}, "r²SCAN against HSE06": {"on_each_member's_sign": {"agree": 6, "disagree": 0}, "on_each_pair's_order": {"agree": 14, "disagree": 0, "too_close_to_tell": 1}, "mean_difference": 0.0367, "mean_absolute_difference_as_percent_of_the_mean_size": 3.2, "mean_absolute_difference_in_changes_between_members_as_percent_of_their_mean_size": 7.4}, "r²SCAN+rVV10 against HSE06": {"on_each_member's_sign": {"agree": 2, "disagree": 0}, "on_each_pair's_order": {"agree": 1, "disagree": 0}, "mean_difference": 0.0, "mean_absolute_difference_as_percent_of_the_mean_size": 0.0, "mean_absolute_difference_in_changes_between_members_as_percent_of_their_mean_size": 0.0}}}, {"quantity": "the acceptor level, at which it turns negative, in eV above the valence-band top", "methods_and_checks": ["Each member is one guest atom in a supercell at one k-point, corrected for the cell's size, and usually by a larger cell in r²SCAN, which in narrow gaps has four. With VASP its structures were searched for in PBEsol and relaxed in r²SCAN, with rVV10 where that is named. The hybrids HSE06 and DD-RSH-CAM, in our DFT code, start mainly from those and from each other's, and r²SCAN's levels are set against HSE06's band edges, so the three aren't independent. Spin–orbit coupling is left out. Where an element has several sites, members may be on different ones. A value that isn't settled is left out, and the members' own records have further doubts. On 104 measured levels r²SCAN was 14% of the gap off on average, which passed our mark. It missed on 3d metals on a site and in Ge. On 105 measured levels HSE06 was 13% of the gap off on average, which passed our mark. It missed on 3d metals on a site, on interstitials and in Ge. On 98 measured levels DD-RSH-CAM was 16% of the gap off on average, which passed our mark. It missed on 3d metals on a site, on interstitials, in Ge, on single acceptors, on interstitial hydrogen and on 3d metals. The tests of the method as it's run here weren't blind: the calculation, and our rules for which values count, were refined after results on those cases had been seen, though nothing was fitted to them. In earlier blind tests against measurement, all three passed our mark on hydrogen and missed it on single donors, and r²SCAN passed it on 3d metals and missed it on single acceptors. A level in the gap is never negative, so the tally of signs says nothing here."], "members": [{"member": "GaSb (F-43m)", "note": "None was found in each method."}, {"member": "GaAlSb2 (P-4m2)", "note": "None was found in each method."}, {"member": "GaP (F-43m)", "r²SCAN": 2.11, "HSE06": 2.16, "DD-RSH-CAM": 2.19}, {"member": "Ga3AlP4 (P-43m)", "note": "None is counted, though there may be one, in each method."}, {"member": "GaAl3P4 (P-43m)", "note": "None was found in each method."}, {"member": "Ga2O3 (C2/m)", "note": "None is counted, though there may be one, in each method."}, {"member": "Ga2O3 (R-3c)", "note": "None is counted, though there may be one, in each method."}, {"member": "GaAl7N8 (Cm)", "note": "It is (0/−2) in HSE06 and DD-RSH-CAM.", "r²SCAN": 4.57, "HSE06": 4.53, "DD-RSH-CAM": 5.14}], "agreement": {"margin": 0.05, "all methods": {"on_each_member's_sign": {"agree": 2, "disagree": 0}, "on_each_pair's_order": {"agree": 1, "disagree": 0}}, "HSE06 against r²SCAN": {"on_each_member's_sign": {"agree": 2, "disagree": 0}, "on_each_pair's_order": {"agree": 1, "disagree": 0}, "mean_difference": 0.005, "mean_absolute_difference_as_percent_of_the_mean_size": 1.3, "mean_absolute_difference_in_changes_between_members_as_percent_of_their_mean_size": 3.7}, "DD-RSH-CAM against r²SCAN": {"on_each_member's_sign": {"agree": 2, "disagree": 0}, "on_each_pair's_order": {"agree": 1, "disagree": 0}, "mean_difference": 0.325, "mean_absolute_difference_as_percent_of_the_mean_size": 9.7, "mean_absolute_difference_in_changes_between_members_as_percent_of_their_mean_size": 19.9}}}, {"quantity": "formation energy from the elements at 0 K, with the Fermi level in mid-gap, in eV", "methods_and_checks": ["The guest comes from its element at 0 K, and any atom that it replaces returns to its own, so no compound limits their chemical potentials. The Fermi level is in the middle of HSE06's gap, and each method has its own lowest charge there. The elements have r²SCAN's structures and magnetic orders in each method, but for weak moments and moves worth under 0.05 eV, and any change that r²SCAN found in a larger supercell is added in each. Unless it's noted otherwise, the r²SCAN and rev-vdW-DF2 values are VASP's, shifted by our DFT code's difference from it on single points in r²SCAN. The HSE06 value comes from the same code and supercells as its levels, with no dispersion forces. The rev-vdW-DF2 value comes from single points in VASP on r²SCAN's structures and spins, at each charge within 0.5 eV of the lowest in r²SCAN. HSE06's and rev-vdW-DF2's formation energies haven't been checked against measurements."], "members": [{"member": "GaSb (F-43m)", "note": "The charge in mid-gap is 0 in r²SCAN+rVV10, +1 in HSE06, 0 in rev-vdW-DF2.", "r²SCAN+rVV10": 1.8, "HSE06": 1.94, "rev-vdW-DF2": 1.53}, {"member": "GaAlSb2 (P-4m2)", "r²SCAN+rVV10": 1.68, "HSE06": 1.82, "rev-vdW-DF2": 1.44}, {"member": "ZnInGaO4 (R3m)", "r²SCAN": 1.88, "HSE06": 1.65, "rev-vdW-DF2": 1.75}, {"member": "GaP (F-43m)", "note": "The charge in mid-gap is 0 in r²SCAN, +1 in HSE06, 0 in rev-vdW-DF2.", "r²SCAN": 2.89, "HSE06": 2.96, "rev-vdW-DF2": 2.45}, {"member": "Ga3AlP4 (P-43m)", "note": "The charge in mid-gap is +1 in r²SCAN, +1 in HSE06, 0 in rev-vdW-DF2.", "r²SCAN": 2.82, "HSE06": 2.87, "rev-vdW-DF2": 2.44}, {"member": "GaAl3P4 (P-43m)", "r²SCAN": 2.53, "HSE06": 2.59, "rev-vdW-DF2": 2.24}, {"member": "GaN (P6_3mc)", "r²SCAN": 2.42, "HSE06": 2.25, "rev-vdW-DF2": 2.4}, {"member": "Ga2O3 (C2/m)", "r²SCAN": 2.29, "HSE06": 2.1, "rev-vdW-DF2": 2.03}, {"member": "Ga2O3 (R-3c)", "r²SCAN": 1.96, "HSE06": 1.8, "rev-vdW-DF2": 1.72}, {"member": "GaAl7N8 (Cm)", "r²SCAN": 3.52, "HSE06": 3.45, "rev-vdW-DF2": 3.51}], "agreement": {"margin": 0.1, "all methods": {"on_each_member's_sign": {"agree": 10, "disagree": 0}, "on_each_pair's_order": {"agree": 35, "disagree": 4, "too_close_to_tell": 6}}, "rev-vdW-DF2 against HSE06": {"on_each_member's_sign": {"agree": 10, "disagree": 0}, "on_each_pair's_order": {"agree": 35, "disagree": 4, "too_close_to_tell": 6}, "mean_difference": -0.192, "mean_absolute_difference_as_percent_of_the_mean_size": 10.8, "mean_absolute_difference_in_changes_between_members_as_percent_of_their_mean_size": 41.7}, "r²SCAN against HSE06": {"on_each_member's_sign": {"agree": 8, "disagree": 0}, "on_each_pair's_order": {"agree": 26, "disagree": 0, "too_close_to_tell": 2}, "mean_difference": 0.08, "mean_absolute_difference_as_percent_of_the_mean_size": 5.1, "mean_absolute_difference_in_changes_between_members_as_percent_of_their_mean_size": 19.5}, "r²SCAN+rVV10 against HSE06": {"on_each_member's_sign": {"agree": 2, "disagree": 0}, "on_each_pair's_order": {"agree": 1, "disagree": 0}, "mean_difference": -0.14, "mean_absolute_difference_as_percent_of_the_mean_size": 7.4, "mean_absolute_difference_in_changes_between_members_as_percent_of_their_mean_size": 0.0}}}]}